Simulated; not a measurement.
{"formula": "Rb4ClF3", "space_group": "Cmmm", "property": "Bader charges", "method": {"name": "r²SCAN+rVV10, with Bader's analysis of the density", "program": "our DFT code", "known_error": "In our tests on over 100 crystals, our DFT code's and VASP's mean charges of an element differed by 0.01 e in the median, and by about 0.3 e at most, in perchlorates, where our DFT code's match a calculation with all the electrons."}, "notes": ["A Bader charge is not an oxidation state: in a salt it's usually smaller, and in an alloy it also counts how the atoms share the space.", "Our own script averages the atoms' charges, and gives any maximum of the density on a bond between two like atoms of a non-metal or metalloid to those atoms.", "The remaining notes are on the crystal's structure and ground state.", "The gap of a halide in r²SCAN+rVV10 is typically 25 to 35% too narrow, by our tests."], "structure": {"cell": {"a": 8.3, "b": 11.716, "c": 4.121}, "sites": [["Rb", "4g", 0.221, 0, 0], ["Rb", "4j", 0, 0.2364, 0.5], ["Cl", "2c", 0.5, 0, 0.5], ["F", "2d", 0, 0, 0.5], ["F", "4e", 0.25, 0.25, 0]], "relaxed_in": "r²SCAN+rVV10", "starting_structure": "a calculated one from the Alexandria database"}, "values": {"mean_charges_e": {"Rb": 0.87, "Cl": -0.83, "F": -0.88}, "mean_basin_volumes_Å3": {"Rb": 26.8, "Cl": 34.2, "F": 19.6}}, "ground_state": {"method": "r²SCAN+rVV10", "program": "our DFT code", "energy_above_hull_meV_per_atom": 52, "magnetic_order": "none"}, "run_times": {"this_property": ["Our DFT code, r²SCAN+rVV10 single point with Bader charges (8 atoms, 224 k-points): 25 s on 4 vCPUs (Intel Xeon)."]}}